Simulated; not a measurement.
{"title": "Si (adatom) + Ga (top layer) → Si (top layer) + Ga (adatom), on GaSb(110), with its path", "sort": "an adatom's exchange into the top layer", "process": "epitaxy on GaSb from the vapour, or its doping, pretreatment or contamination", "equation": "Si (adatom) + Ga (top layer) → Si (top layer) + Ga (adatom)", "surface": "GaSb(110): unreconstructed, and the face of cleavage rather than the usual one of growth. It is clean. Before the step it holds one adatom, in the lowest place that was found outside the top layer. The displaced atom ends wherever the lowest path that was found leaves it, which needn't be its own lowest place.", "series": [{"series": "an adatom's exchange into the top layer, as the crystal changes (dopant: Si; its sublattice: cation sites; face: (110); cover: none)", "what_changes": "the crystal", "here": "GaSb"}, {"series": "an adatom's exchange into the top layer, as the dopant changes (its sublattice: cation sites; crystal: GaSb; face: (110); cover: none)", "what_changes": "the dopant", "here": "Si"}], "method": {"slab": "The slab has 5 atomic layers, and was built at the bulk's r²SCAN+rVV10 lattice constants. Its lowest layer is held, as is the underside's ending of H. The top's reconstruction and cover were chosen, and weren't tested against others. For this record DFT relaxed all but the 24 held atoms of the slab's 73 (Ga₃₀SiSb₃₀H₁₂), in a periodic cell of 12.95 by 12.21 Å at 90° (1.58 nm²) that is 25 Å high.", "dft": "Plane-wave PAW DFT in our DFT code, with a cutoff of 510 eV (around which the plane waves fade out), a 2×2 mesh of k-points shifted from Γ by 0.5 and 0.5 of a step, Gaussian smearing of 0.02 eV and a dipole correction. Structures were converged on r²SCAN+rVV10's own forces, to 0.03 eV/Å unless a doubt says otherwise, by our optimiser, in which a learned potential only chooses the next point. Each energy is then a single point with a search for lower electronic states, magnetic ones included. The values in HSE06-D3(BJ), rev-vdW-DF2 and RPBE are such single points on r²SCAN+rVV10's structures, and not those methods' own minima or saddles. RPBE has no dispersion term, so can put a state that dispersion binds, as it does a large adsorbed molecule, far too high.", "search": "Paths were searched with the potential PET-MAD (PET-MAD-S 1.6, learned from r²SCAN without spin), with D3(BJ) added. It relaxed 32 chains of images to 8 given ends, and found 32 paths, repeats included. DFT's path ran on past the finished exchange, to an end that was little or no lower, and that tail is left out. 4 of the lowest paths were then tried in DFT. The record gives one that runs downhill from the gas if there is one, and otherwise the lowest, preferring those without side reactions. Each saddle has a negative curvature in DFT, and was followed down on both sides. A lower path, or another reaction altogether, may exist.", "zero_point_terms": "They are harmonic, from the vibrations of 6 atoms at and around the reacting bonds, with all the others held. Each is for r²SCAN+rVV10's own states, and needn't suit a method whose value is between others.", "warnings": "The optimiser's points go through the program's interface for dynamics, which can warn of a trajectory's energy whenever the search jumps to an unrelated structure. A real change of electronic state at a given structure shows against its single point, and is then listed as a doubt."}, "known_errors": ["This sort of step hasn't been checked against measurements. Where 17 of our saddles' energies from the gas were set against experiments, mostly for small molecules on silicon and metals, r²SCAN+rVV10 was off by 0.38 eV on average (70% of their mean size), and too low in 16. On the same structures the error was 0.30 eV (55%) in rev-vdW-DF2, 0.28 eV (51%) in RPBE.", "In 94 random steps of this kind, a second search with two to four times the tries found a path more than 0.1 eV lower, or one with no barrier, in 6, where barriers averaged 1.0 eV. Six slower ones hadn't ended, and neither search can find a mechanism that wasn't among its routes.", "On our structures, mostly of non-metals, VASP's single points repeated 133 of r²SCAN+rVV10's barriers to 0.008 eV on average (1% of their mean size), and 159 reaction energies to 0.012 eV (1%). A finer k-mesh moved such values by under 0.01 eV on average (under 1%), and by 0.17 eV at most.", "Energies are electronic ones, extrapolated to no smearing, with no zero-point, thermal or entropy terms and no spin–orbit coupling. They hold for this slab and coverage, and the slab's size wasn't varied for this case."], "reacting_bonds": {"site_and_mechanism": "the Si adatom takes a top Ga atom's place, and pushes it out onto the surface"}, "outcome": "Three saddles were found on the path.", "values": [{"quantity": "barrier", "definition": "The energy of saddle 3 less that of intermediate 1. It's the path's largest rise from a minimum to a later saddle.", "eV": {"r²SCAN+rVV10": 0.91, "HSE06-D3(BJ)": 1.06, "rev-vdW-DF2": 0.69, "RPBE": 0.61}, "agreement": "The slab's 3 methods with dispersion span 0.37 eV, or 41% of r²SCAN+rVV10's value.", "zero_point_term_to_add_eV": {"r²SCAN+rVV10": -0.02}}, {"quantity": "reverse barrier", "definition": "The energy of saddle 3 less that of the path's end. It's the largest such rise on the way back from the path's end.", "eV": {"r²SCAN+rVV10": 1.47, "HSE06-D3(BJ)": 1.52, "rev-vdW-DF2": 1.32, "RPBE": 1.32}, "agreement": "The slab's 3 methods with dispersion span 0.20 eV, or 14% of r²SCAN+rVV10's value.", "zero_point_term_to_add_eV": {"r²SCAN+rVV10": -0.02}}, {"quantity": "reaction energy", "definition": "The energy of the path's end less that of the surface before the step. It's negative where the step releases energy. The product is the minimum in which this path ends, and may not be the lowest.", "eV": {"r²SCAN+rVV10": -0.68, "HSE06-D3(BJ)": -0.71, "rev-vdW-DF2": -0.76, "RPBE": -0.8}, "agreement": "The slab's 3 methods with dispersion agree on the sign, and span 0.08 eV, or 12% of r²SCAN+rVV10's value. RPBE, without dispersion, has the same sign as r²SCAN+rVV10.", "zero_point_term_to_add_eV": {"r²SCAN+rVV10": 0.01}}], "rate_constants": {"about": "log₁₀ of rates in s⁻¹ over one saddle at one site, by harmonic transition-state theory. Each takes its method's energies, and r²SCAN+rVV10's quantum vibrations of the atoms that the zero-point terms cover, with those under 50 cm⁻¹ raised to that. The spread is that of the methods with dispersion. It isn't the whole error, since tunnelling, other paths, anharmonic motion and the other atoms' entropy are left out. None is given where a barrier is too low for the theory, or from a molecule that the method binds by under 3kT. They haven't been checked against measurements, and aren't rates of growth or etching.", "tables": [{"of": "From intermediate 1 over saddle 3.", "rates": [{"celsius": 400, "log10_per_second": {"r²SCAN+rVV10": 6.0, "HSE06-D3(BJ)": 4.9, "rev-vdW-DF2": 7.7, "RPBE": 8.3}, "spread_in_decades": 2.8}, {"celsius": 550, "log10_per_second": {"r²SCAN+rVV10": 7.2, "HSE06-D3(BJ)": 6.3, "rev-vdW-DF2": 8.6, "RPBE": 9.1}, "spread_in_decades": 2.3}, {"celsius": 700, "log10_per_second": {"r²SCAN+rVV10": 8.1, "HSE06-D3(BJ)": 7.3, "rev-vdW-DF2": 9.2, "RPBE": 9.7}, "spread_in_decades": 1.9}]}, {"of": "Backwards from the path's end over saddle 3.", "rates": [{"celsius": 400, "log10_per_second": {"r²SCAN+rVV10": 2.0, "HSE06-D3(BJ)": 1.7, "rev-vdW-DF2": 3.2, "RPBE": 3.1}, "spread_in_decades": 1.5}, {"celsius": 550, "log10_per_second": {"r²SCAN+rVV10": 4.0, "HSE06-D3(BJ)": 3.7, "rev-vdW-DF2": 4.9, "RPBE": 4.9}, "spread_in_decades": 1.2}, {"celsius": 700, "log10_per_second": {"r²SCAN+rVV10": 5.4, "HSE06-D3(BJ)": 5.2, "rev-vdW-DF2": 6.2, "RPBE": 6.2}, "spread_in_decades": 1.0}]}]}, "states": {"about": "All of these are r²SCAN+rVV10's, unless a key names another method. An atom's number is its place in the cell, and a bonded neighbour is any atom within about 1.3 times the sum of the covalent radii, which at a saddle can be a mere contact. Energies count from the surface before the step, with any arriving gas far away. An imaginary wavenumber is from DFT's curvature along a direction that the optimiser's model gave, so its size is a lower limit. A slab's gap and edges are those of the whole thin slab at its k-points, surface states and underside included, so they aren't the material's own. Those points omit Γ, so they can overstate even the slab's gap, and serve only to compare states. The dipole is the whole cell's, and is positive where its positive end is on top.", "in_order": [{"state": "the surface before the step", "is": "a minimum", "energy_eV": 0.0, "bonded_neighbours_Å": {"Ga8": "Si73 2.48, Sb4 2.65, Sb20 2.66, Sb5 2.72", "Si73": "Ga9 2.47, Ga8 2.48, Sb5 2.73"}, "bader_charges_e": {"Ga8": 0.26, "Si73": 0.01}, "gap_eV": {"r²SCAN+rVV10": 0.85, "HSE06-D3(BJ)": 1.18}, "band_edges_from_the_vacuum_eV": {"r²SCAN+rVV10": {"highest_filled": -5.03, "lowest_empty": -4.18}, "HSE06-D3(BJ)": {"highest_filled": -5.14, "lowest_empty": -3.96}}, "dipole_e_Å": 0.05}, {"state": "the path's start", "is": "a minimum", "energy_eV": 0.0}, {"state": "saddle 1", "is": "a saddle", "energy_eV": 0.06, "imaginary_wavenumber_per_cm": 60, "bonded_neighbours_Å": {"Ga8": "Si73 2.37, Sb4 2.61, Sb5 2.76, Sb20 2.76", "Si73": "Ga8 2.37, Ga9 2.62, Sb5 2.84"}, "bader_charges_e": {"Ga8": 0.18, "Si73": 0.03}, "gap_eV": {"r²SCAN+rVV10": 0.95, "HSE06-D3(BJ)": 1.29}, "dipole_e_Å": 0.04}, {"state": "intermediate 1", "is": "a minimum", "energy_eV": -0.12, "bonded_neighbours_Å": {"Ga8": "Si73 2.30, Sb4 2.56, Sb5 3.02, Sb20 3.14", "Si73": "Ga8 2.30, Sb20 2.70, Sb5 2.74"}, "bader_charges_e": {"Ga8": 0.12, "Si73": 0.14}, "gap_eV": {"r²SCAN+rVV10": 1.29, "HSE06-D3(BJ)": 1.63}, "dipole_e_Å": 0.03, "other_bonds_since_the_reactants": "Sb20–Si73 formed, and Ga9–Si73 parted"}, {"state": "saddle 2", "is": "a saddle", "energy_eV": 0.47, "imaginary_wavenumber_per_cm": 80, "bonded_neighbours_Å": {"Ga8": "Si73 2.30, Sb20 2.57, Sb4 2.70", "Si73": "Ga8 2.30, Sb5 2.62"}, "bader_charges_e": {"Ga8": 0.12, "Si73": 0.17}, "gap_eV": {"r²SCAN+rVV10": 0.98, "HSE06-D3(BJ)": 1.36}, "dipole_e_Å": -0.04, "other_bonds_since_the_reactants": "Sb5–Ga8 and Ga9–Si73 parted"}, {"state": "intermediate 2", "is": "a minimum", "energy_eV": 0.23, "other_bonds_since_the_reactants": "Sb4–Si73 formed, and Ga9–Si73 parted"}, {"state": "saddle 3", "is": "a saddle", "energy_eV": 0.79, "imaginary_wavenumber_per_cm": 78, "bonded_neighbours_Å": {"Ga8": "Si73 2.50, Sb20 2.78, Sb10 3.04", "Si73": "Ga8 2.50, Sb5 2.58, Sb4 2.64"}, "bader_charges_e": {"Ga8": 0.3, "Si73": 0.11}, "gap_eV": {"r²SCAN+rVV10": 0.72, "HSE06-D3(BJ)": 0.98}, "dipole_e_Å": -0.01, "other_bonds_since_the_reactants": "Sb4–Si73 and Ga8–Sb10 formed, and Sb4–Ga8, Sb5–Ga8 and Ga9–Si73 parted"}, {"state": "the path's end", "is": "a minimum", "energy_eV": -0.68, "bonded_neighbours_Å": {"Ga8": "Si73 2.57, Ga7 2.71, Sb10 3.14, Sb4 3.20", "Si73": "Ga8 2.57, Sb20 2.60, Sb4 2.61, Sb5 2.67"}, "bader_charges_e": {"Ga8": 0.28, "Si73": -0.03}, "gap_eV": {"r²SCAN+rVV10": 1.33, "HSE06-D3(BJ)": 1.65}, "dipole_e_Å": 0.09, "other_bonds_since_the_reactants": "Sb4–Si73, Ga7–Ga8, Ga8–Sb10 and Sb20–Si73 formed, and Sb4–Ga8, Sb5–Ga8, Ga8–Sb20 and Ga9–Si73 parted"}]}, "structures": {"about": "Positions in Å of the reacting groups and the atoms that hold them, with the vacuum along +z. The slab is periodic in its plane, so two bonded atoms may be printed a cell apart. The minima and saddles are r²SCAN+rVV10's.", "the path's start": "Sb4 2.22 4.36 16.37; Sb5 6.47 4.05 16.13; Ga7 0.00 5.60 15.65; Ga8 4.40 5.80 15.85; Ga9 8.55 5.80 15.85; Sb10 2.15 10.36 16.28; Sb20 4.34 7.53 13.83; Si73 6.48 6.70 16.85", "saddle 1": "Sb4 2.02 4.25 16.36; Sb5 6.34 4.05 16.18; Ga7 -0.14 5.60 15.62; Ga8 4.16 5.72 16.03; Ga9 8.36 5.75 15.69; Sb10 2.16 10.40 16.30; Sb20 4.42 7.48 13.92; Si73 6.16 6.86 16.58", "saddle 2": "Sb4 2.26 4.26 16.32; Sb5 6.75 3.96 16.48; Ga7 0.10 5.56 15.57; Ga8 4.19 6.06 15.76; Ga9 8.74 5.51 15.63; Sb10 2.16 10.36 16.27; Sb20 4.29 7.60 13.70; Si73 5.18 5.61 17.79", "saddle 3": "Sb4 2.08 3.98 16.42; Sb5 6.32 4.35 16.21; Ga7 0.07 5.49 15.59; Ga8 2.94 7.35 16.29; Ga9 8.59 5.59 15.61; Sb10 2.24 10.30 16.12; Sb20 4.32 7.55 13.87; Si73 4.17 5.38 17.21", "the path's end": "Sb4 2.29 4.20 16.11; Sb5 6.29 4.50 16.34; Ga7 0.14 5.78 15.85; Ga8 2.11 7.29 16.91; Ga9 8.61 5.62 15.64; Sb10 2.18 10.34 16.19; Sb20 4.29 7.48 13.80; Si73 4.15 6.03 15.96"}, "run_times": ["relaxations with the learned potential PET-MAD and D3(BJ), 5 runs (73 atoms): 43 to 66 s each on 8 vCPUs (AMD EPYC).", "r²SCAN+rVV10 relaxation in our DFT code, with the learned potential PET-MAD choosing the steps, 5 runs (73 atoms): 73 to 138 s each on 16 vCPUs (AMD EPYC, Intel Xeon).", "r²SCAN+rVV10 single point in our DFT code, with a search for lower electronic states, 12 runs (73 atoms): 123 to 334 s each on 16 vCPUs (AMD EPYC, Intel Xeon).", "search for the step's paths with the learned potential PET-MAD and D3(BJ) (73 atoms): 1,905 s on 16 vCPUs (AMD EPYC).", "r²SCAN+rVV10 search for saddles and their ends in our DFT code, with the learned potential PET-MAD choosing the steps (73 atoms): 4,494 s on 16 vCPUs (AMD EPYC).", "rev-vdW-DF2 single point in our DFT code, with a search for lower electronic states (73 atoms): 148 s on 16 vCPUs (AMD EPYC).", "RPBE single point in our DFT code, with a search for lower electronic states (73 atoms): 151 s on 16 vCPUs (AMD EPYC).", "HSE06-D3(BJ) single point in our DFT code, with a search for lower electronic states (73 atoms): 26 s on one H200.", "rev-vdW-DF2 single points on 5 structures in our DFT code, with a search for lower electronic states (73 atoms): 1,078 s on 16 vCPUs (Intel Xeon).", "RPBE single points on 5 structures in our DFT code, with a search for lower electronic states (73 atoms): 584 s on 16 vCPUs (AMD EPYC).", "HSE06-D3(BJ) single points on 5 structures in our DFT code, with a search for lower electronic states (73 atoms): 126 s on one H200.", "r²SCAN+rVV10 force constants by finite differences in our DFT code, 6 runs (73 atoms): 710 to 1,124 s each on 16 vCPUs (AMD EPYC, Intel Xeon)."]}